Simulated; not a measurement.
{"series": "Ir(hfac)* + H* → Ir* + Hhfac* (Hhfac is hexafluoroacetylacetone (enol), C5H2O2F6) (hfac is hexafluoroacetylacetonate, C5HO2F6), on the clean faces of conductors", "what_changes": "the face", "about": "These values are gathered from the members' own records, and the series may have further members that aren't given here. A pair of members is compared in the methods that have both. The methods disagree on it if two put it in opposite orders, each by more than any stated margin, and it's otherwise too close to tell if one is within that margin. Signs are counted likewise. A percentage is null where the mean size is within the margin. Agreement between methods doesn't show that they're right.", "quantities": [{"quantity": "the reaction's energy, in eV", "methods_and_checks": ["Plane-wave PAW DFT. rev-vdW-DF2 made the structures and vibrations, from starts that learned potentials proposed, and r²SCAN+rVV10, optB88-vdW and RPBE are single points on those structures. optB88-vdW is close kin to rev-vdW-DF2, so their agreement shows little, and RPBE has no dispersion, so it binds large fragments too weakly. A star marks what is adsorbed. Each fragment is alone in its cell on a clean face, where a film that grows is crowded and rough. Energies are electronic, with no zero-point energy unless they say so. Against 9 binding energies of H, O and small molecules on Ru, Rh and Ir, derived from measurements, the mean absolute error was 0.33 eV (29% of the mean size) in rev-vdW-DF2, 0.49 (43%) in r²SCAN+rVV10, 0.33 (29%) in optB88-vdW and 0.29 (25%) in RPBE. In rev-vdW-DF2, all of them were too strong. RPBE's error is mostly that of NH₃ and two alkanes, which it binds too weakly or not at all. In rev-vdW-DF2, 7 differences between them of over 0.2 eV (0.61 on average) were 25% off, and 100% had the right sign. So rev-vdW-DF2 missed our pass mark (0.2 eV and 25%, with differences under 50% off and 85% right in sign). Trends between faces are barely tested. No measured case had a halogen, a precursor or a large ligand, or was on Mo or a compound. In all 26 whole reactions that were checked against tabulated enthalpies (of metal halides, carbonyls and RuO₄), all four methods put the way from the gaseous precursor to the film too far uphill, by a mean 1.6 to 1.9 eV a molecule (47% to 57% of the mean size). Their spread doesn't show this error, and how it's shared among the steps is unknown."], "members": [{"member": "Ir(100)", "rev-vdW-DF2": -0.02, "r²SCAN+rVV10": 0.15, "optB88-vdW": -0.05, "RPBE": -0.13}, {"member": "Ir(111)", "rev-vdW-DF2": 0.43, "r²SCAN+rVV10": 0.2, "optB88-vdW": 0.52, "RPBE": 1.83}, {"member": "Ir(211)", "rev-vdW-DF2": 0.42, "r²SCAN+rVV10": 0.51, "optB88-vdW": 0.38, "RPBE": 0.43}], "agreement": {"margin": 0.05, "all methods but RPBE": {"on_each_member's_sign": {"agree": 2, "disagree": 0, "too_close_to_tell": 1}, "on_each_pair's_order": {"agree": 1, "disagree": 1, "too_close_to_tell": 1}}, "all methods": {"on_each_member's_sign": {"agree": 2, "disagree": 1}, "on_each_pair's_order": {"agree": 1, "disagree": 1, "too_close_to_tell": 1}}, "r²SCAN+rVV10 against rev-vdW-DF2": {"on_each_member's_sign": {"agree": 2, "disagree": 0, "too_close_to_tell": 1}, "on_each_pair's_order": {"agree": 1, "disagree": 0, "too_close_to_tell": 2}, "mean_difference": 0.01, "mean_absolute_difference_as_percent_of_the_mean_size": 56.3, "mean_absolute_difference_in_changes_between_members_as_percent_of_their_mean_size": 88.9}, "optB88-vdW against rev-vdW-DF2": {"on_each_member's_sign": {"agree": 2, "disagree": 0, "too_close_to_tell": 1}, "on_each_pair's_order": {"agree": 2, "disagree": 0, "too_close_to_tell": 1}, "mean_difference": 0.00667, "mean_absolute_difference_as_percent_of_the_mean_size": 18.4, "mean_absolute_difference_in_changes_between_members_as_percent_of_their_mean_size": 28.9}, "RPBE against rev-vdW-DF2": {"on_each_member's_sign": {"agree": 2, "disagree": 0, "too_close_to_tell": 1}, "on_each_pair's_order": {"agree": 2, "disagree": 0, "too_close_to_tell": 1}, "mean_difference": 0.433, "mean_absolute_difference_as_percent_of_the_mean_size": 174.7, "mean_absolute_difference_in_changes_between_members_as_percent_of_their_mean_size": 335.6}}}, {"quantity": "the barrier, as the rise from the reactants to the highest of them, the top and the products, in eV", "methods_and_checks": ["Plane-wave PAW DFT. rev-vdW-DF2 made the structures and vibrations, from starts that learned potentials proposed, and r²SCAN+rVV10, optB88-vdW and RPBE are single points on those structures. optB88-vdW is close kin to rev-vdW-DF2, so their agreement shows little, and RPBE has no dispersion, so it binds large fragments too weakly. A star marks what is adsorbed. Each fragment is alone in its cell on a clean face, where a film that grows is crowded and rough. Energies are electronic, with no zero-point energy unless they say so. Against 15 barriers of small molecules on Ru, Rh, Ir and NiAl, derived from measurements (three are those of functionals that match molecular beams, one of them RPBE), the mean absolute error was 0.41 eV (46% of the mean size) in rev-vdW-DF2, 0.50 (55%) in r²SCAN+rVV10, 0.35 (39%) in optB88-vdW and 0.16 (18%) in RPBE. On average rev-vdW-DF2 put the 7 from the gas 0.56 eV (77%) too low, the 5 splittings on the surface 0.29 eV (31%) too low and the 3 recombinations 0.28 eV (22%) too high. In rev-vdW-DF2, 29 differences between them of over 0.2 eV (0.87 on average) were 58% off, and 86% had the right sign. So rev-vdW-DF2 missed our pass mark (0.2 eV and 25%, with differences under 50% off and 85% right in sign). RPBE met it. Trends between faces are barely tested. No measured case had a halogen, a precursor or a large ligand, or was on Mo or a silicide. In all 26 whole reactions that were checked against tabulated enthalpies (of metal halides, carbonyls and RuO₄), all four methods put the way from the gaseous precursor to the film too far uphill, by a mean 1.6 to 1.9 eV a molecule (47% to 57% of the mean size). Their spread doesn't show this error, and how it's shared among the steps is unknown."], "members": [{"member": "Ir(100)", "note": "On the lowest proposed path DFT couldn't converge this step's saddle, so the barrier is only an estimate, which may be too high or too low.", "rev-vdW-DF2": 1.21, "r²SCAN+rVV10": 1.54, "optB88-vdW": 1.13, "RPBE": 0.84}, {"member": "Ir(111)", "note": "On the lowest proposed path DFT couldn't converge this step's saddle, so the barrier is only an estimate, which may be too high or too low.", "rev-vdW-DF2": 1.36, "r²SCAN+rVV10": 1.08, "optB88-vdW": 1.44, "RPBE": 2.85}, {"member": "Ir(211)", "rev-vdW-DF2": 1.69, "r²SCAN+rVV10": 1.96, "optB88-vdW": 1.55, "RPBE": 1.6}], "agreement": {"margin": 0.05, "all methods but RPBE": {"on_each_member's_sign": {"agree": 3, "disagree": 0}, "on_each_pair's_order": {"agree": 2, "disagree": 1}}, "all methods": {"on_each_member's_sign": {"agree": 3, "disagree": 0}, "on_each_pair's_order": {"agree": 1, "disagree": 2}}, "r²SCAN+rVV10 against rev-vdW-DF2": {"on_each_member's_sign": {"agree": 3, "disagree": 0}, "on_each_pair's_order": {"agree": 2, "disagree": 1}, "mean_difference": 0.107, "mean_absolute_difference_as_percent_of_the_mean_size": 20.7, "mean_absolute_difference_in_changes_between_members_as_percent_of_their_mean_size": 127.1}, "optB88-vdW against rev-vdW-DF2": {"on_each_member's_sign": {"agree": 3, "disagree": 0}, "on_each_pair's_order": {"agree": 3, "disagree": 0}, "mean_difference": -0.0467, "mean_absolute_difference_as_percent_of_the_mean_size": 7.0, "mean_absolute_difference_in_changes_between_members_as_percent_of_their_mean_size": 45.8}, "RPBE against rev-vdW-DF2": {"on_each_member's_sign": {"agree": 3, "disagree": 0}, "on_each_pair's_order": {"agree": 2, "disagree": 1}, "mean_difference": 0.343, "mean_absolute_difference_as_percent_of_the_mean_size": 45.8, "mean_absolute_difference_in_changes_between_members_as_percent_of_their_mean_size": 387.5}}}]}